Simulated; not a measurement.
{"formula": "FePdCl5", "space_group": "C2/c", "property": "band gap", "method": {"name": "HSE06, without phonons or spin–orbit coupling", "program": "dft", "known_error": "In our tests on 44 magnetic insulators of 3d metals, HSE06 missed the measured gap, mostly an edge of absorption, by 0.7 eV on average, and was usually too wide."}, "notes": ["Whether the gap is direct is judged in the zone of the magnetic cell, which is twice as large as the crystal's primitive cell and folds its bands.", "The remaining notes are on the crystal's structure and ground state.", "r²SCAN+U+rVV10 can choose the wrong magnetic order, or give one to a crystal that really has none."], "values": {"band_gap_eV": 2.1, "gap_type": "direct", "least_direct_gap_eV": 2.1, "sizes_of_the_largest_moments_within_atomic_spheres_μB": {"Fe": 3.88, "Cl": 0.18}}, "structure": {"cell": {"a": 8.591, "b": 11.45, "c": 8.282, "beta": 116.08}, "sites": [["Fe", "4e", 0, 0.3959, 0.25], ["Pd", "4a", 0, 0, 0], ["Cl", "4e", 0, 0.9076, 0.25], ["Cl", "8f", 0.0114, 0.2871, 0.4667], ["Cl", "8f", 0.2081, 0.461, 0.8398]], "relaxed_in": "r²SCAN+U+rVV10 (U = 2.5 eV on Fe)", "starting_structure": "a calculated one from the Alexandria database"}, "ground_state": {"method": "r²SCAN+U+rVV10", "program": "dft", "energy_above_hull_meV_per_atom": 107, "band_gap_eV": 1.01, "magnetic_order": "antiferromagnetic"}, "run_times": {"this_property": ["HSE06 single point with band energies (28 atoms, 12 k-points, bands at 6 k-points, spin-polarised): 2.4 min on 32 vCPUs (Intel Xeon)."]}}